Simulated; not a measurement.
{"material": "amorphous Ga₂O₃ on Ge", "family": "amorphous insulators on silicon, germanium and other cubic channels", "design": {"channel": "Ge", "host": "Ga", "guest": null, "share": 0.3, "nitrogen": 0}, "what": "one periodic stack of amorphous Ga₂O₃ and Ge(001), with two interfaces", "formula": "Ga60Ge88O106", "method": "A stack is periodic, with two abrupt interfaces on Ge(001), and has no native oxide, interlayer, hydrogen or fixed charge. The insulator has just enough extra anions to take the electrons of the faces' cut bonds. The insulator was melted and quenched between the faces by the learned potential PET-MAD, with every mass set to 25 u, under restraints that keep the channel whole, its back bonds free of anions, the anions apart and the film unpolarised. Then r²SCAN relaxed it for up to about eight steps at one k-point, with the channel's inner planes held, and lined up the two sides by the potentials at their atoms. The insulator's edges are medians over 6 cells of the glass alone, which PET-MAD quenched and r²SCAN relaxed. They are from PBE0 with 1/ε∞ of exact exchange, in one snapshot of PET-MAD's zero-point and 300 K vibrations. The channel's edges are HSE06's at r²SCAN's lattice, with the valence edge raised as spin–orbit coupling raises r²SCAN's. The code is our DFT code, but for the channel's lattice and spin–orbit shift and the glass's ε∞, which are VASP's.", "check_against_measurements": {"summary": "This method failed its check, against internal photoemission from one group on 12 channels and photoemission from seven groups on silicon. Between channels, a change in the insulator's conduction edge over the channel's valence edge was 0.68 eV off (root mean square), where 0.5 was allowed and predicting no change gives 0.70. A change of insulator was 0.69 eV off for electrons, against 0.64, and 0.87 for holes, against 0.92. Without silica, both were about twice as far off as predicting no change. Against internal photoemission, the conduction edges of insulators other than silica lay 0.5 eV too low on silicon, on average, and 0.5 eV too high on germanium. Barriers for holes were 0.7 eV too high on average, and Al₂O₃'s and HfO₂'s on silicon 0.9 to 2.3 eV too high. Nine of the alloy channels weren't compared, SiGe among them. The channel's gap, which the barrier for electrons subtracts, is unchecked, as are the density, the permittivity and the bonds.", "properties": {}}, "caveats": ["The potential feels no long-range field, and it sets where the ions near the interface end up, and so the interface's dipole. Melting eight pairs again in r²SCAN moved their mean barriers by up to 0.7 eV, and the standard errors leave that out.", "A stack has a gap if r²SCAN gives it over 0.3 eV at its one k-point. The others are averaged in, and the mean is unsound if they are the majority.", "By our own rule, a cell is partly crystallised if its cations' strongest Bragg peak is over half a perfect crystal's. Glassy ones have 0.15 to 0.4 of it, and some lie between.", "The hybrid's gaps of these glasses can miss those of real films by about 2 eV either way. Silica's is 9.9 eV against a measured 8.9 (Afanas'ev and Stesmans, 2000)."], "this_stack": {"electron_barrier_ev": 1.189, "hole_barrier_ev": 2.879, "r2scan_gap_at_one_k_point_ev": 0.079}, "mean_of_all_stacks": {"electron_barrier_ev": 0.398, "hole_barrier_ev": 3.67, "percent_with_a_gap": 70.0}, "partly_crystallised": false, "strongest_bragg_peak_of_the_cations": 0.276, "mean_atom_of_the_channel_faces": {"bonds_to_insulator_anions": 2.0, "bonds_to_insulator_cations": 0.062, "bonds_along_the_face": 0.0, "share_with_under_four_bonds": 0.0}, "largest_force_left_ev_angstrom": 0.128, "quench_ps": 14.1, "structure_from_learned_potential": {"lattice_angstrom": [[11.361, 0.0, 0.0], [0.0, 11.361, 0.0], [0.0, 0.0, 32.817]], "sites_fractional": [["Ge", 0.0242, 0.0122, 0.4239], ["Ge", 0.2321, 0.2295, 0.4344], ["Ge", 0.0095, 0.5008, 0.4333], ["Ge", 0.2304, 0.7283, 0.4362], ["Ge", 0.5152, 0.0082, 0.4346], ["Ge", 0.7408, 0.201, 0.4413], ["Ge", 0.5272, 0.5181, 0.4359], ["Ge", 0.742, 0.727, 0.436], ["Ge", 0.1307, 0.3729, 0.3901], ["Ge", 0.378, 0.1231, 0.3919], ["Ge", 0.1318, 0.8629, 0.3875], ["Ge", 0.38, 0.6216, 0.3926], ["Ge", 0.6347, 0.3631, 0.3974], ["Ge", 0.8716, 0.1199, 0.3876], ["Ge", 0.6285, 0.8695, 0.3923], ["Ge", 0.8774, 0.6207, 0.3906], ["Ge", 0.9986, 0.2519, 0.3471], ["Ge", 0.2543, 0.9996, 0.3471], ["Ge", 0.9969, 0.7464, 0.3462], ["Ge", 0.2527, 0.5009, 0.3477], ["Ge", 0.5024, 0.2516, 0.3495], ["Ge", 0.7468, 0.9941, 0.3464], ["Ge", 0.4989, 0.7511, 0.3481], ["Ge", 0.7493, 0.4933, 0.3492], ["Ge", 0.125, 0.125, 0.3029], ["Ge", 0.375, 0.375, 0.3029], ["Ge", 0.125, 0.625, 0.3029], ["Ge", 0.375, 0.875, 0.3029], ["Ge", 0.625, 0.125, 0.3029], ["Ge", 0.875, 0.375, 0.3029], ["Ge", 0.625, 0.625, 0.3029], ["Ge", 0.875, 0.875, 0.3029], ["Ge", 0.0, 0.0, 0.2596], ["Ge", 0.25, 0.25, 0.2596], ["Ge", 0.0, 0.5, 0.2596], ["Ge", 0.25, 0.75, 0.2596], ["Ge", 0.5, 0.0, 0.2596], ["Ge", 0.75, 0.25, 0.2596], ["Ge", 0.5, 0.5, 0.2596], ["Ge", 0.75, 0.75, 0.2596], ["Ge", 0.125, 0.375, 0.2164], ["Ge", 0.375, 0.125, 0.2164], ["Ge", 0.125, 0.875, 0.2164], ["Ge", 0.375, 0.625, 0.2164], ["Ge", 0.625, 0.375, 0.2164], ["Ge", 0.875, 0.125, 0.2164], ["Ge", 0.625, 0.875, 0.2164], ["Ge", 0.875, 0.625, 0.2164], ["Ge", 0.0, 0.25, 0.1731], ["Ge", 0.25, 0.0, 0.1731], ["Ge", 0.0, 0.75, 0.1731], ["Ge", 0.25, 0.5, 0.1731], ["Ge", 0.5, 0.25, 0.1731], ["Ge", 0.75, 0.0, 0.1731], ["Ge", 0.5, 0.75, 0.1731], ["Ge", 0.75, 0.5, 0.1731], ["Ge", 0.125, 0.125, 0.1298], ["Ge", 0.375, 0.375, 0.1298], ["Ge", 0.125, 0.625, 0.1298], ["Ge", 0.375, 0.875, 0.1298], ["Ge", 0.625, 0.125, 0.1298], ["Ge", 0.875, 0.375, 0.1298], ["Ge", 0.625, 0.625, 0.1298], ["Ge", 0.875, 0.875, 0.1298], ["Ge", 0.0039, 0.9979, 0.087], ["Ge", 0.2574, 0.2452, 0.0837], ["Ge", 0.0137, 0.4863, 0.0878], ["Ge", 0.249, 0.7529, 0.0877], ["Ge", 0.5076, 0.9971, 0.0856], ["Ge", 0.7492, 0.253, 0.0875], ["Ge", 0.4994, 0.4995, 0.0848], ["Ge", 0.7518, 0.7505, 0.0852], ["Ge", 0.1502, 0.3824, 0.0383], ["Ge", 0.3823, 0.113, 0.0402], ["Ge", 0.1348, 0.8805, 0.043], ["Ge", 0.3762, 0.6352, 0.045], ["Ge", 0.6283, 0.3768, 0.0421], ["Ge", 0.8933, 0.1406, 0.0483], ["Ge", 0.6382, 0.8822, 0.0395], ["Ge", 0.8907, 0.6215, 0.0507], ["Ge", 0.9996, 0.268, 0.9985], ["Ge", 0.2691, 0.9763, 0.9901], ["Ge", 0.034, 0.72, 0.0072], ["Ge", 0.2781, 0.5653, 0.9827], ["Ge", 0.5386, 0.2213, 0.9991], ["Ge", 0.7709, 0.0251, 0.0023], ["Ge", 0.4887, 0.7691, 0.0014], ["Ge", 0.7852, 0.4874, 0.0069], ["O", 0.2204, 0.024, 0.5221], ["O", 0.7183, 0.3759, 0.7276], ["Ga", 0.8625, 0.7066, 0.6539], ["Ga", 0.7572, 0.1461, 0.6641], ["O", 0.9361, 0.4288, 0.472], ["Ga", 0.2594, 0.2137, 0.6266], ["O", 0.0809, 0.9918, 0.6858], ["O", 0.2605, 0.2724, 0.484], ["O", 0.5517, 0.0589, 0.9089], ["Ga", 0.5489, 0.4904, 0.8552], ["Ga", 0.9122, 0.9651, 0.6953], ["O", 0.1003, 0.2021, 0.6431], ["O", 0.7671, 0.5557, 0.9587], ["Ga", 0.7641, 0.3142, 0.599], ["O", 0.9178, 0.0138, 0.6291], ["Ga", 0.1864, 0.0815, 0.7157], ["O", 0.4647, 0.0681, 0.8339], ["O", 0.982, 0.6101, 0.8185], ["O", 0.2417, 0.2738, 0.5706], ["O", 0.641, 0.6167, 0.4503], ["O", 0.8047, 0.3125, 0.6537], ["Ga", 0.2354, 0.9268, 0.8377], ["O", 0.4054, 0.5239, 0.7469], ["O", 0.1085, 0.2926, 0.8323], ["Ga", 0.7346, 0.4825, 0.7697], ["O", 0.6789, 0.6211, 0.7444], ["O", 0.5863, 0.7123, 0.6116], ["O", 0.5035, 0.489, 0.9117], ["O", 0.1145, 0.6173, 0.4562], ["Ga", 0.2957, 0.5907, 0.8833], ["Ga", 0.8247, 0.0153, 0.7907], ["O", 0.0208, 0.0784, 0.9026], ["O", 0.5723, 0.7657, 0.6965], ["O", 0.8712, 0.0089, 0.9588], ["O", 0.6251, 0.4095, 0.6037], ["Ga", 0.3913, 0.369, 0.9242], ["Ga", 0.6338, 0.9102, 0.7128], ["O", 0.9705, 0.9684, 0.4732], ["O", 0.3084, 0.0844, 0.9554], ["O", 0.0917, 0.469, 0.5349], ["Ga", 0.7937, 0.25, 0.8258], ["O", 0.0094, 0.6408, 0.6327], ["O", 0.1264, 0.875, 0.6021], ["Ga", 0.2398, 0.4396, 0.5609], ["O", 0.7407, 0.9817, 0.6795], ["O", 0.8834, 0.3743, 0.9956], ["Ga", 0.3427, 0.479, 0.6494], ["O", 0.2421, 0.0558, 0.6128], ["O", 0.933, 0.8309, 0.8855], ["Ga", 0.0827, 0.0243, 0.6292], ["O", 0.694, 0.538, 0.8768], ["O", 0.8824, 0.521, 0.7408], ["O", 0.023, 0.7333, 0.535], ["O", 0.3566, 0.7299, 0.7298], ["O", 0.5381, 0.6908, 0.5273], ["Ga", 0.1484, 0.3262, 0.7755], ["O", 0.3393, 0.2293, 0.8939], ["O", 0.8205, 0.4111, 0.8163], ["Ga", 0.4617, 0.0865, 0.6841], ["Ga", 0.3793, 0.0728, 0.9039], ["O", 0.4112, 0.456, 0.5658], ["Ga", 0.6462, 0.1939, 0.9154], ["Ga", 0.7555, 0.8167, 0.8679], ["Ga", 0.0577, 0.1386, 0.8489], ["O", 0.7674, 0.5698, 0.6566], ["O", 0.1079, 0.2222, 0.7338], ["Ga", 0.6513, 0.2337, 0.7397], ["O", 0.7478, 0.9674, 0.8433], ["O", 0.3152, 0.6515, 0.9376], ["O", 0.3995, 0.8807, 0.5604], ["O", 0.2296, 0.5346, 0.6863], ["Ga", 0.5113, 0.6522, 0.7374], ["O", 0.034, 0.2072, 0.5257], ["Ga", 0.5755, 0.0714, 0.5947], ["Ga", 0.5192, 0.2143, 0.8244], ["O", 0.8887, 0.9677, 0.5426], ["Ga", 0.4344, 0.5734, 0.5254], ["Ga", 0.1295, 0.6213, 0.5138], ["O", 0.0962, 0.8486, 0.8213], ["O", 0.4915, 0.0083, 0.637], ["O", 0.1468, 0.894, 0.9511], ["Ga", 0.7045, 0.7483, 0.7785], ["Ga", 0.8418, 0.5525, 0.8487], ["O", 0.3125, 0.1444, 0.6882], ["Ga", 0.2712, 0.3112, 0.8495], ["O", 0.2101, 0.4818, 0.6147], ["O", 0.453, 0.3569, 0.8422], ["O", 0.6634, 0.1291, 0.9829], ["Ga", 0.993, 0.9212, 0.9281], ["O", 0.7208, 0.1492, 0.6075], ["Ga", 0.9276, 0.0966, 0.5089], ["Ga", 0.3662, 0.8793, 0.7514], ["O", 0.7269, 0.7448, 0.9175], ["O", 0.1168, 0.1245, 0.4425], ["O", 0.5184, 0.2589, 0.7699], ["Ga", 0.623, 0.5568, 0.6279], ["Ga", 0.5513, 0.804, 0.5644], ["O", 0.2187, 0.9567, 0.7514], ["Ga", 0.2023, 0.1795, 0.5262], ["Ga", 0.2602, 0.8059, 0.9238], ["Ga", 0.9236, 0.163, 0.9371], ["O", 0.3678, 0.8531, 0.9756], ["O", 0.1862, 0.7138, 0.8799], ["O", 0.6227, 0.1059, 0.4551], ["O", 0.2008, 0.08, 0.8377], ["Ga", 0.8658, 0.6717, 0.932], ["O", 0.59, 0.4794, 0.7998], ["O", 0.9425, 0.597, 0.8915], ["O", 0.6532, 0.9333, 0.5757], ["O", 0.9506, 0.9585, 0.7572], ["O", 0.2453, 0.7878, 0.4851], ["O", 0.5398, 0.7554, 0.7819], ["O", 0.273, 0.596, 0.536], ["Ga", 0.4739, 0.7414, 0.6529], ["O", 0.6047, 0.1722, 0.6913], ["O", 0.8045, 0.7687, 0.4825], ["O", 0.5007, 0.1866, 0.5679], ["O", 0.4536, 0.4812, 0.48], ["O", 0.5256, 0.2746, 0.9476], ["O", 0.1443, 0.4858, 0.7636], ["O", 0.1098, 0.7063, 0.7471], ["O", 0.9489, 0.773, 0.9653], ["O", 0.8936, 0.8006, 0.6956], ["Ga", 0.0964, 0.5182, 0.6525], ["O", 0.7368, 0.1573, 0.7798], ["Ga", 0.0819, 0.8619, 0.7643], ["O", 0.3484, 0.8517, 0.8076], ["Ga", 0.5883, 0.9916, 0.8576], ["O", 0.9122, 0.1372, 0.8247], ["Ga", 0.0224, 0.759, 0.5925], ["O", 0.3016, 0.321, 0.7925], ["O", 0.3229, 0.9187, 0.8882], ["Ga", 0.9685, 0.3635, 0.5232], ["O", 0.1241, 0.6039, 0.987], ["O", 0.4781, 0.566, 0.6587], ["Ga", 0.0122, 0.5824, 0.7647], ["O", 0.3143, 0.4189, 0.9721], ["O", 0.8893, 0.1445, 0.6995], ["O", 0.7785, 0.7083, 0.8258], ["O", 0.799, 0.2369, 0.9165], ["O", 0.3856, 0.3222, 0.6375], ["O", 0.6557, 0.2249, 0.8562], ["O", 0.8192, 0.199, 0.4876], ["Ga", 0.3286, 0.9163, 0.5091], ["Ga", 0.4837, 0.3297, 0.5886], ["O", 0.7209, 0.9012, 0.7615], ["O", 0.2657, 0.437, 0.8874], ["O", 0.4824, 0.975, 0.7272], ["O", 0.4544, 0.9353, 0.4756], ["Ga", 0.2979, 0.9055, 0.6046], ["Ga", 0.034, 0.7233, 0.8559], ["Ga", 0.8138, 0.9435, 0.5931], ["Ga", 0.6288, 0.5991, 0.9271], ["Ga", 0.0085, 0.2495, 0.6858], ["Ga", 0.2508, 0.6021, 0.7369], ["O", 0.9972, 0.4146, 0.6796], ["O", 0.5733, 0.8315, 0.8643], ["O", 0.8571, 0.3724, 0.5615], ["O", 0.3336, 0.7981, 0.6428], ["Ga", 0.4659, 0.7631, 0.8309], ["O", 0.5484, 0.662, 0.9709], ["Ga", 0.8305, 0.4431, 0.6895], ["O", 0.4228, 0.617, 0.8492], ["Ga", 0.9235, 0.8412, 0.5075], ["Ga", 0.4449, 0.4041, 0.7815], ["O", 0.8603, 0.7859, 0.6025]]}, "structure_after_r2scan": {"lattice_angstrom": [[11.361, 0.0, 0.0], [0.0, 11.361, 0.0], [0.0, 0.0, 32.817]], "sites_fractional": [["Ge", 0.0176, 0.0144, 0.4222], ["Ge", 0.2254, 0.2333, 0.433], ["Ge", 0.0008, 0.505, 0.4299], ["Ge", 0.2218, 0.73, 0.4347], ["Ge", 0.5095, 0.0131, 0.4334], ["Ge", 0.7354, 0.208, 0.4369], ["Ge", 0.5188, 0.5207, 0.4347], ["Ge", 0.7336, 0.7288, 0.4325], ["Ge", 0.1266, 0.3763, 0.3891], ["Ge", 0.3732, 0.1269, 0.3913], ["Ge", 0.1267, 0.8652, 0.3867], ["Ge", 0.3738, 0.6235, 0.392], ["Ge", 0.6282, 0.3681, 0.3964], ["Ge", 0.8677, 0.1217, 0.3856], ["Ge", 0.6214, 0.8732, 0.3915], ["Ge", 0.8708, 0.6242, 0.388], ["Ge", 0.9983, 0.2517, 0.3461], ["Ge", 0.2528, 0.9999, 0.3465], ["Ge", 0.9959, 0.7468, 0.3449], ["Ge", 0.2512, 0.5011, 0.3465], ["Ge", 0.5012, 0.2517, 0.3484], ["Ge", 0.7445, 0.9934, 0.3453], ["Ge", 0.4964, 0.7505, 0.3472], ["Ge", 0.7462, 0.4928, 0.3476], ["Ge", 0.125, 0.125, 0.3029], ["Ge", 0.375, 0.375, 0.3029], ["Ge", 0.125, 0.625, 0.3029], ["Ge", 0.375, 0.875, 0.3029], ["Ge", 0.625, 0.125, 0.3029], ["Ge", 0.875, 0.375, 0.3029], ["Ge", 0.625, 0.625, 0.3029], ["Ge", 0.875, 0.875, 0.3029], ["Ge", 0.0, 0.0, 0.2596], ["Ge", 0.25, 0.25, 0.2596], ["Ge", 0.0, 0.5, 0.2596], ["Ge", 0.25, 0.75, 0.2596], ["Ge", 0.5, 0.0, 0.2596], ["Ge", 0.75, 0.25, 0.2596], ["Ge", 0.5, 0.5, 0.2596], ["Ge", 0.75, 0.75, 0.2596], ["Ge", 0.125, 0.375, 0.2164], ["Ge", 0.375, 0.125, 0.2164], ["Ge", 0.125, 0.875, 0.2164], ["Ge", 0.375, 0.625, 0.2164], ["Ge", 0.625, 0.375, 0.2164], ["Ge", 0.875, 0.125, 0.2164], ["Ge", 0.625, 0.875, 0.2164], ["Ge", 0.875, 0.625, 0.2164], ["Ge", 0.0, 0.25, 0.1731], ["Ge", 0.25, 0.0, 0.1731], ["Ge", 0.0, 0.75, 0.1731], ["Ge", 0.25, 0.5, 0.1731], ["Ge", 0.5, 0.25, 0.1731], ["Ge", 0.75, 0.0, 0.1731], ["Ge", 0.5, 0.75, 0.1731], ["Ge", 0.75, 0.5, 0.1731], ["Ge", 0.125, 0.125, 0.1298], ["Ge", 0.375, 0.375, 0.1298], ["Ge", 0.125, 0.625, 0.1298], ["Ge", 0.375, 0.875, 0.1298], ["Ge", 0.625, 0.125, 0.1298], ["Ge", 0.875, 0.375, 0.1298], ["Ge", 0.625, 0.625, 0.1298], ["Ge", 0.875, 0.875, 0.1298], ["Ge", 0.0009, 0.0014, 0.0858], ["Ge", 0.2566, 0.2457, 0.0848], ["Ge", 0.0061, 0.494, 0.0868], ["Ge", 0.2422, 0.7575, 0.0869], ["Ge", 0.5102, 0.9957, 0.0861], ["Ge", 0.7451, 0.2568, 0.0873], ["Ge", 0.4942, 0.5031, 0.0844], ["Ge", 0.7506, 0.7507, 0.0861], ["Ge", 0.1197, 0.3581, 0.0414], ["Ge", 0.3893, 0.1218, 0.0433], ["Ge", 0.1277, 0.8837, 0.0395], ["Ge", 0.3674, 0.6383, 0.0441], ["Ge", 0.6231, 0.3804, 0.0411], ["Ge", 0.8822, 0.141, 0.0472], ["Ge", 0.6357, 0.8767, 0.0387], ["Ge", 0.8826, 0.6256, 0.0478], ["Ge", 0.9773, 0.2683, 0.9938], ["Ge", 0.2859, 0.9863, 0.999], ["Ge", 0.0178, 0.7294, 0.003], ["Ge", 0.2623, 0.5786, 0.9808], ["Ge", 0.5305, 0.2281, 0.9984], ["Ge", 0.7541, 0.0278, 0.0017], ["Ge", 0.4814, 0.7687, 0.0014], ["Ge", 0.7752, 0.4903, 0.0048], ["O", 0.2041, 0.0311, 0.5176], ["O", 0.6861, 0.3854, 0.7238], ["Ga", 0.8325, 0.7134, 0.6503], ["Ga", 0.7255, 0.1529, 0.6614], ["O", 0.9229, 0.4366, 0.4685], ["Ga", 0.2295, 0.2195, 0.6254], ["O", 0.0497, 0.0003, 0.6836], ["O", 0.247, 0.278, 0.4829], ["O", 0.5148, 0.0694, 0.9032], ["Ga", 0.5186, 0.4906, 0.8529], ["Ga", 0.8803, 0.9723, 0.6929], ["O", 0.0693, 0.2093, 0.6403], ["O", 0.7407, 0.5556, 0.9571], ["Ga", 0.7356, 0.3191, 0.5959], ["O", 0.8887, 0.0201, 0.6257], ["Ga", 0.1537, 0.0904, 0.7142], ["O", 0.4442, 0.0693, 0.8222], ["O", 0.9454, 0.6228, 0.8143], ["O", 0.2189, 0.2802, 0.5692], ["O", 0.6332, 0.6194, 0.4474], ["O", 0.7753, 0.3194, 0.6506], ["Ga", 0.2033, 0.9387, 0.835], ["O", 0.3704, 0.5358, 0.7458], ["O", 0.076, 0.3017, 0.8306], ["Ga", 0.7007, 0.4921, 0.7662], ["O", 0.6429, 0.6305, 0.7423], ["O", 0.5578, 0.7159, 0.6087], ["O", 0.4746, 0.4878, 0.9092], ["O", 0.1015, 0.6232, 0.4538], ["Ga", 0.2666, 0.5953, 0.8818], ["Ga", 0.7897, 0.0232, 0.7882], ["O", 0.9886, 0.0826, 0.8981], ["O", 0.5392, 0.774, 0.6936], ["O", 0.844, 0.0117, 0.9557], ["O", 0.5968, 0.4143, 0.6008], ["Ga", 0.3612, 0.372, 0.9233], ["Ga", 0.601, 0.9184, 0.71], ["O", 0.9613, 0.9745, 0.4717], ["O", 0.2748, 0.0813, 0.9578], ["O", 0.0636, 0.4714, 0.5338], ["Ga", 0.7622, 0.2599, 0.8218], ["O", 0.9808, 0.6467, 0.6305], ["O", 0.0978, 0.8827, 0.5994], ["Ga", 0.2144, 0.445, 0.5591], ["O", 0.7086, 0.989, 0.6767], ["O", 0.8813, 0.3897, 0.9878], ["Ga", 0.3136, 0.4848, 0.6479], ["O", 0.2122, 0.0631, 0.6095], ["O", 0.8969, 0.8362, 0.8817], ["Ga", 0.0533, 0.0306, 0.6269], ["O", 0.6644, 0.5365, 0.8744], ["O", 0.8483, 0.5331, 0.7364], ["O", 0.0048, 0.7386, 0.5329], ["O", 0.3227, 0.7417, 0.7265], ["O", 0.5093, 0.6985, 0.5238], ["Ga", 0.1136, 0.3363, 0.7737], ["O", 0.3068, 0.2319, 0.8935], ["O", 0.7901, 0.4204, 0.8117], ["Ga", 0.4293, 0.0943, 0.6814], ["Ga", 0.3444, 0.0775, 0.9075], ["O", 0.3859, 0.4623, 0.5643], ["Ga", 0.6135, 0.2016, 0.9106], ["Ga", 0.7217, 0.8214, 0.866], ["Ga", 0.0243, 0.1473, 0.8456], ["O", 0.738, 0.5764, 0.6529], ["O", 0.0753, 0.2314, 0.7316], ["Ga", 0.6173, 0.2443, 0.7359], ["O", 0.7134, 0.9718, 0.8401], ["O", 0.2879, 0.6666, 0.9346], ["O", 0.3771, 0.8906, 0.5586], ["O", 0.1999, 0.5416, 0.6844], ["Ga", 0.4762, 0.6628, 0.7351], ["O", 0.0174, 0.2124, 0.5236], ["Ga", 0.5457, 0.0758, 0.5921], ["Ga", 0.4911, 0.2189, 0.819], ["O", 0.8635, 0.9735, 0.5391], ["Ga", 0.4117, 0.5755, 0.5229], ["Ga", 0.1014, 0.6195, 0.5117], ["O", 0.0637, 0.8587, 0.8193], ["O", 0.4581, 0.0153, 0.6342], ["O", 0.1028, 0.8848, 0.9465], ["Ga", 0.6691, 0.7575, 0.7764], ["Ga", 0.8091, 0.5597, 0.8455], ["O", 0.2792, 0.151, 0.6852], ["Ga", 0.2416, 0.3153, 0.8477], ["O", 0.1828, 0.4901, 0.6124], ["O", 0.4207, 0.3575, 0.8393], ["O", 0.6423, 0.1254, 0.9817], ["Ga", 0.9593, 0.9224, 0.9246], ["O", 0.69, 0.1553, 0.6048], ["Ga", 0.912, 0.1014, 0.5066], ["Ga", 0.3359, 0.8886, 0.7504], ["O", 0.6963, 0.7438, 0.9148], ["O", 0.1073, 0.1311, 0.4382], ["O", 0.483, 0.2698, 0.765], ["Ga", 0.5929, 0.5608, 0.6254], ["Ga", 0.5247, 0.8086, 0.562], ["O", 0.1872, 0.9652, 0.7494], ["Ga", 0.1852, 0.1855, 0.5246], ["Ga", 0.2175, 0.8126, 0.9189], ["Ga", 0.8933, 0.1641, 0.9335], ["O", 0.3725, 0.8665, 0.9782], ["O", 0.1551, 0.7156, 0.8752], ["O", 0.6208, 0.1104, 0.4507], ["O", 0.1675, 0.0911, 0.8325], ["Ga", 0.8357, 0.6717, 0.9302], ["O", 0.5571, 0.4837, 0.7971], ["O", 0.9115, 0.6032, 0.8879], ["O", 0.6261, 0.9386, 0.5735], ["O", 0.9166, 0.9652, 0.7548], ["O", 0.2399, 0.7969, 0.4816], ["O", 0.5041, 0.7672, 0.7794], ["O", 0.2485, 0.5946, 0.5305], ["Ga", 0.444, 0.7461, 0.6498], ["O", 0.5723, 0.1806, 0.6877], ["O", 0.7987, 0.769, 0.4785], ["O", 0.471, 0.1916, 0.5652], ["O", 0.4436, 0.4828, 0.4784], ["O", 0.4995, 0.2751, 0.947], ["O", 0.1083, 0.4949, 0.7603], ["O", 0.077, 0.7165, 0.7441], ["O", 0.9138, 0.7714, 0.9645], ["O", 0.863, 0.8086, 0.6916], ["Ga", 0.0682, 0.5246, 0.6504], ["O", 0.7028, 0.1673, 0.7762], ["Ga", 0.0499, 0.8714, 0.7624], ["O", 0.3134, 0.856, 0.8062], ["Ga", 0.5522, 0.9953, 0.853], ["O", 0.8788, 0.1456, 0.821], ["Ga", 0.9969, 0.7639, 0.5904], ["O", 0.2665, 0.3315, 0.7901], ["O", 0.2864, 0.9304, 0.8865], ["Ga", 0.9428, 0.3644, 0.5196], ["O", 0.1075, 0.6094, 0.9855], ["O", 0.4491, 0.5714, 0.6563], ["Ga", 0.9778, 0.5926, 0.761], ["O", 0.2884, 0.4294, 0.9705], ["O", 0.8577, 0.1514, 0.6964], ["O", 0.7387, 0.7124, 0.8238], ["O", 0.7671, 0.238, 0.9142], ["O", 0.3563, 0.3283, 0.6358], ["O", 0.6245, 0.2387, 0.8526], ["O", 0.8144, 0.2102, 0.483], ["Ga", 0.3162, 0.9258, 0.5062], ["Ga", 0.4545, 0.3336, 0.587], ["O", 0.6879, 0.9093, 0.7585], ["O", 0.2373, 0.4412, 0.8857], ["O", 0.4496, 0.9828, 0.7241], ["O", 0.4495, 0.9502, 0.4764], ["Ga", 0.27, 0.9134, 0.6017], ["Ga", 0.0011, 0.7297, 0.8528], ["Ga", 0.7869, 0.9493, 0.5896], ["Ga", 0.6017, 0.5971, 0.925], ["Ga", 0.9771, 0.2564, 0.6831], ["Ga", 0.2175, 0.6134, 0.7346], ["O", 0.9668, 0.4214, 0.6764], ["O", 0.5388, 0.8367, 0.8627], ["O", 0.826, 0.3698, 0.5562], ["O", 0.3036, 0.7962, 0.6366], ["Ga", 0.4322, 0.7669, 0.8291], ["O", 0.5163, 0.6589, 0.9672], ["Ga", 0.8002, 0.4508, 0.6862], ["O", 0.3925, 0.6192, 0.8467], ["Ga", 0.9092, 0.8484, 0.5051], ["Ga", 0.4096, 0.4126, 0.7791], ["O", 0.8339, 0.7914, 0.5986]]}, "definitions": "The barrier for holes is the channel's valence edge less the insulator's, and that for electrons is the insulator's conduction edge less the channel's. By our own rule, the glass's valence edge passes over one filled level for every 20 anions, which in oxides usually puts it 0.2 to 0.7 eV under the highest, and with nitrogen can put it further. Its conduction edge passes over up to as many empty levels that are spread over fewer than ten atoms.", "run_times": ["r²SCAN and HSE06 on the channel's crystal in our DFT code (8 atoms): 44 s on 16 vCPUs (Intel Xeon).", "melt, quench and vibrations of the glass with PET-MAD, 6 runs (125 atoms): 2,142 to 2,286 s each on 4 vCPUs (AMD EPYC).", "r²SCAN relaxation of the glass in our DFT code, 6 runs (125 atoms): 135 to 645 s each on 16 vCPUs (AMD EPYC, Intel Xeon).", "levels of the glass in our DFT code, once with HSE06 and twice with dielectric-dependent PBE0, 6 runs (125 atoms): 434 to 827 s each on 16 vCPUs (AMD EPYC).", "melt and quench of the insulator on the channel with PET-MAD, 10 runs (254 atoms): 618 to 1,882 s each on 16 vCPUs (AMD EPYC, Intel Xeon).", "r²SCAN relaxation of the stack in our DFT code, 10 runs (254 atoms): 312 to 613 s each on 16 vCPUs (AMD EPYC, Intel Xeon)."]}